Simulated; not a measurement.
{"material": "amorphous Ti₀.₇Hf₀.₃O₂ on Ge", "family": "amorphous insulators on silicon, germanium and other cubic channels", "design": {"channel": "Ge", "host": "Ti", "guest": "Hf", "share": 0.3, "nitrogen": 0}, "what": "one periodic stack of amorphous Ti₀.₇Hf₀.₃O₂ and Ge(001), with two interfaces", "formula": "Hf13Ti30Ge88O102", "method": "A stack is periodic, with two abrupt interfaces on Ge(001), and has no native oxide, interlayer, hydrogen or fixed charge. The insulator has just enough extra anions to take the electrons of the faces' cut bonds. The insulator was melted and quenched between the faces by the learned potential PET-MAD, with every mass set to 25 u, under restraints that keep the channel whole, its back bonds free of anions, the anions apart and the film unpolarised. Then r²SCAN relaxed it for up to about eight steps at one k-point, with the channel's inner planes held, and lined up the two sides by the potentials at their atoms. The insulator's edges are medians over 6 cells of the glass alone, which PET-MAD quenched and r²SCAN relaxed. They are from PBE0 with 1/ε∞ of exact exchange, in one snapshot of PET-MAD's zero-point and 300 K vibrations. The channel's edges are HSE06's at r²SCAN's lattice, with the valence edge raised as spin–orbit coupling raises r²SCAN's. The code is our DFT code, but for the channel's lattice and spin–orbit shift and the glass's ε∞, which are VASP's.", "check_against_measurements": {"summary": "This method failed its check, against internal photoemission from one group on 12 channels and photoemission from seven groups on silicon. Between channels, a change in the insulator's conduction edge over the channel's valence edge was 0.68 eV off (root mean square), where 0.5 was allowed and predicting no change gives 0.70. A change of insulator was 0.69 eV off for electrons, against 0.64, and 0.87 for holes, against 0.92. Without silica, both were about twice as far off as predicting no change. Against internal photoemission, the conduction edges of insulators other than silica lay 0.5 eV too low on silicon, on average, and 0.5 eV too high on germanium. Barriers for holes were 0.7 eV too high on average, and Al₂O₃'s and HfO₂'s on silicon 0.9 to 2.3 eV too high. Nine of the alloy channels weren't compared, SiGe among them. The channel's gap, which the barrier for electrons subtracts, is unchecked, as are the density, the permittivity and the bonds.", "properties": {}}, "caveats": ["The potential feels no long-range field, and it sets where the ions near the interface end up, and so the interface's dipole. Melting eight pairs again in r²SCAN moved their mean barriers by up to 0.7 eV, and the standard errors leave that out.", "A stack has a gap if r²SCAN gives it over 0.3 eV at its one k-point. The others are averaged in, and the mean is unsound if they are the majority.", "By our own rule, a cell is partly crystallised if its cations' strongest Bragg peak is over half a perfect crystal's. Glassy ones have 0.15 to 0.4 of it, and some lie between.", "The hybrid's gaps of these glasses can miss those of real films by about 2 eV either way. Silica's is 9.9 eV against a measured 8.9 (Afanas'ev and Stesmans, 2000)."], "this_stack": {"electron_barrier_ev": 1.238, "hole_barrier_ev": 3.06, "r2scan_gap_at_one_k_point_ev": 0.707}, "mean_of_all_stacks": {"electron_barrier_ev": 1.315, "hole_barrier_ev": 2.983, "percent_with_a_gap": 90.0}, "partly_crystallised": false, "strongest_bragg_peak_of_the_cations": 0.202, "mean_atom_of_the_channel_faces": {"bonds_to_insulator_anions": 2.062, "bonds_to_insulator_cations": 0.0, "bonds_along_the_face": 0.0, "share_with_under_four_bonds": 0.0}, "largest_force_left_ev_angstrom": 1.11, "quench_ps": 14.1, "structure_from_learned_potential": {"lattice_angstrom": [[11.361, 0.0, 0.0], [0.0, 11.361, 0.0], [0.0, 0.0, 30.949]], "sites_fractional": [["Ge", 0.0495, 0.9972, 0.4704], ["Ge", 0.2385, 0.2269, 0.462], ["Ge", 0.0149, 0.5099, 0.4577], ["Ge", 0.2274, 0.7153, 0.4624], ["Ge", 0.523, 0.0246, 0.4569], ["Ge", 0.7386, 0.2271, 0.4683], ["Ge", 0.5315, 0.512, 0.4524], ["Ge", 0.7314, 0.7283, 0.4627], ["Ge", 0.1276, 0.368, 0.415], ["Ge", 0.3785, 0.1278, 0.4126], ["Ge", 0.1349, 0.8679, 0.4148], ["Ge", 0.3767, 0.6216, 0.4145], ["Ge", 0.6419, 0.3633, 0.4133], ["Ge", 0.8859, 0.1113, 0.4241], ["Ge", 0.629, 0.8735, 0.4153], ["Ge", 0.8787, 0.6286, 0.4146], ["Ge", 0.9966, 0.2435, 0.3712], ["Ge", 0.253, 0.999, 0.3682], ["Ge", 0.0009, 0.7537, 0.3684], ["Ge", 0.2506, 0.4967, 0.3686], ["Ge", 0.5027, 0.2532, 0.3675], ["Ge", 0.7568, 0.0003, 0.3709], ["Ge", 0.4989, 0.7521, 0.3689], ["Ge", 0.7548, 0.5013, 0.3682], ["Ge", 0.125, 0.125, 0.3212], ["Ge", 0.375, 0.375, 0.3212], ["Ge", 0.125, 0.625, 0.3212], ["Ge", 0.375, 0.875, 0.3212], ["Ge", 0.625, 0.125, 0.3212], ["Ge", 0.875, 0.375, 0.3212], ["Ge", 0.625, 0.625, 0.3212], ["Ge", 0.875, 0.875, 0.3212], ["Ge", 0.0, 0.0, 0.2753], ["Ge", 0.25, 0.25, 0.2753], ["Ge", 0.0, 0.5, 0.2753], ["Ge", 0.25, 0.75, 0.2753], ["Ge", 0.5, 0.0, 0.2753], ["Ge", 0.75, 0.25, 0.2753], ["Ge", 0.5, 0.5, 0.2753], ["Ge", 0.75, 0.75, 0.2753], ["Ge", 0.125, 0.375, 0.2294], ["Ge", 0.375, 0.125, 0.2294], ["Ge", 0.125, 0.875, 0.2294], ["Ge", 0.375, 0.625, 0.2294], ["Ge", 0.625, 0.375, 0.2294], ["Ge", 0.875, 0.125, 0.2294], ["Ge", 0.625, 0.875, 0.2294], ["Ge", 0.875, 0.625, 0.2294], ["Ge", 0.0, 0.25, 0.1835], ["Ge", 0.25, 0.0, 0.1835], ["Ge", 0.0, 0.75, 0.1835], ["Ge", 0.25, 0.5, 0.1835], ["Ge", 0.5, 0.25, 0.1835], ["Ge", 0.75, 0.0, 0.1835], ["Ge", 0.5, 0.75, 0.1835], ["Ge", 0.75, 0.5, 0.1835], ["Ge", 0.125, 0.125, 0.1377], ["Ge", 0.375, 0.375, 0.1377], ["Ge", 0.125, 0.625, 0.1377], ["Ge", 0.375, 0.875, 0.1377], ["Ge", 0.625, 0.125, 0.1377], ["Ge", 0.875, 0.375, 0.1377], ["Ge", 0.625, 0.625, 0.1377], ["Ge", 0.875, 0.875, 0.1377], ["Ge", 1.0, 0.0006, 0.0894], ["Ge", 0.2468, 0.2536, 0.0913], ["Ge", 0.9943, 0.505, 0.0902], ["Ge", 0.246, 0.7556, 0.0925], ["Ge", 0.5033, 0.0004, 0.0945], ["Ge", 0.7525, 0.2518, 0.0883], ["Ge", 0.5026, 0.5029, 0.0907], ["Ge", 0.7502, 0.7502, 0.0892], ["Ge", 0.1276, 0.3871, 0.0457], ["Ge", 0.3889, 0.1331, 0.0512], ["Ge", 0.1266, 0.8757, 0.0427], ["Ge", 0.3763, 0.6382, 0.049], ["Ge", 0.6388, 0.3938, 0.0419], ["Ge", 0.8913, 0.1346, 0.0413], ["Ge", 0.6276, 0.8865, 0.0474], ["Ge", 0.873, 0.6271, 0.0399], ["Ge", 0.0055, 0.2808, 0.9928], ["Ge", 0.2766, 0.0001, 0.0063], ["Ge", 0.0287, 0.7257, 0.9946], ["Ge", 0.2698, 0.5035, 0.0022], ["Ge", 0.4815, 0.2841, 0.0035], ["Ge", 0.7546, 0.008, 0.0009], ["Ge", 0.48, 0.7857, 0.0035], ["Ge", 0.7861, 0.4794, 0.9836], ["Ti", 0.4057, 0.3685, 0.5403], ["O", 0.6753, 0.5716, 0.7022], ["O", 0.1078, 0.5203, 0.7749], ["O", 0.0636, 0.9436, 0.8803], ["O", 0.6464, 0.7583, 0.8063], ["O", 0.3676, 0.9024, 0.7682], ["O", 0.3558, 0.5474, 0.7121], ["Ti", 0.8818, 0.2146, 0.7035], ["O", 0.4412, 0.869, 0.8431], ["Ti", 0.8991, 0.8004, 0.6218], ["O", 0.7506, 0.7706, 0.5176], ["O", 0.8786, 0.0373, 0.7188], ["O", 0.0307, 0.1693, 0.8718], ["O", 0.5301, 0.7604, 0.7313], ["Ti", 0.5787, 0.3496, 0.9006], ["Ti", 0.2664, 0.5244, 0.7614], ["Hf", 0.6471, 0.2295, 0.7983], ["O", 0.291, 0.7807, 0.6995], ["O", 0.1147, 0.6023, 0.9737], ["O", 0.2222, 0.3541, 0.7456], ["Ti", 0.9076, 0.0969, 0.8308], ["O", 0.478, 0.2581, 0.9445], ["O", 0.0559, 0.4483, 0.5776], ["O", 0.5402, 0.4413, 0.6534], ["O", 0.3006, 0.2803, 0.5108], ["O", 0.793, 0.4422, 0.5991], ["O", 0.3782, 0.9, 0.9797], ["O", 0.4674, 0.7227, 0.6442], ["Ti", 0.7836, 0.4644, 0.7403], ["O", 0.1563, 0.9808, 0.5958], ["O", 0.8328, 0.048, 0.8907], ["O", 0.352, 0.3663, 0.0121], ["Hf", 0.4456, 0.8662, 0.9097], ["O", 0.6839, 0.389, 0.7743], ["Hf", 0.2048, 0.2692, 0.6854], ["O", 0.218, 0.6588, 0.5987], ["O", 0.9903, 0.4508, 0.8708], ["O", 0.3481, 0.4473, 0.8031], ["Hf", 0.958, 0.88, 0.7306], ["Ti", 0.4348, 0.8248, 0.686], ["O", 0.475, 0.3581, 0.7337], ["O", 0.7557, 0.7103, 0.6136], ["O", 0.0541, 0.6863, 0.8541], ["O", 0.8736, 0.5452, 0.9366], ["O", 0.9772, 0.2093, 0.5649], ["O", 0.3551, 0.5441, 0.9569], ["O", 0.6336, 0.6114, 0.4749], ["O", 0.0276, 0.0325, 0.95], ["O", 0.8327, 0.3741, 0.6974], ["Ti", 0.7284, 0.0253, 0.7446], ["Ti", 0.6702, 0.0622, 0.9019], ["O", 0.2529, 0.1005, 0.9615], ["O", 0.3359, 0.8487, 0.5886], ["O", 0.6573, 0.4438, 0.856], ["Ti", 0.7252, 0.7766, 0.8604], ["O", 0.2887, 0.6834, 0.7799], ["O", 0.4926, 0.7565, 0.5413], ["O", 0.4509, 0.6234, 0.8472], ["O", 0.9438, 0.7856, 0.6779], ["O", 0.8739, 0.8349, 0.8677], ["Hf", 0.901, 0.3646, 0.5545], ["O", 0.5132, 0.2952, 0.5754], ["Hf", 0.0056, 0.0921, 0.6083], ["O", 0.5366, 0.5726, 0.7738], ["O", 0.9153, 0.4336, 0.7781], ["O", 0.1222, 0.6077, 0.4792], ["Ti", 0.6495, 0.7542, 0.5632], ["O", 0.8307, 0.9028, 0.9689], ["Ti", 0.4869, 0.293, 0.6323], ["Ti", 0.5053, 0.4957, 0.7136], ["Hf", 0.043, 0.592, 0.9097], ["Hf", 0.1557, 0.8237, 0.5626], ["Hf", 0.9636, 0.597, 0.8024], ["O", 0.2477, 0.2282, 0.8939], ["O", 0.2857, 0.9994, 0.8888], ["O", 0.774, 0.2848, 0.518], ["Hf", 0.365, 0.2642, 0.7783], ["O", 0.011, 0.7501, 0.5871], ["O", 0.676, 0.6664, 0.8999], ["O", 0.3235, 0.735, 0.9052], ["O", 0.0128, 0.7575, 0.777], ["O", 0.7299, 0.1854, 0.7353], ["O", 0.5773, 0.5995, 0.5847], ["Hf", 0.3984, 0.6704, 0.5872], ["O", 0.6414, 0.897, 0.8871], ["O", 0.9594, 0.9686, 0.8005], ["O", 0.1429, 0.1185, 0.4833], ["O", 0.2612, 0.7631, 0.5144], ["O", 0.3389, 0.4801, 0.5776], ["O", 0.683, 0.4279, 0.9376], ["O", 0.592, 0.983, 0.7155], ["Hf", 0.4577, 0.7421, 0.7956], ["Ti", 0.4601, 0.9265, 0.5576], ["Ti", 0.2909, 0.0511, 0.6235], ["O", 0.9996, 0.7668, 0.9392], ["O", 0.4775, 0.4538, 0.5013], ["O", 0.3384, 0.234, 0.6384], ["Ti", 0.3424, 0.5774, 0.9002], ["O", 0.1242, 0.9286, 0.7275], ["O", 0.3305, 0.1707, 0.7209], ["Ti", 0.3624, 0.1466, 0.9196], ["O", 0.3094, 0.1234, 0.8127], ["O", 0.8289, 0.6191, 0.846], ["O", 0.6518, 0.2085, 0.873], ["O", 0.9392, 0.4496, 0.5003], ["Ti", 0.3159, 0.9744, 0.8267], ["O", 0.0392, 0.2533, 0.721], ["O", 0.8216, 0.6249, 0.7603], ["O", 0.5166, 0.1486, 0.7667], ["O", 0.0641, 0.3001, 0.9407], ["O", 0.1449, 0.135, 0.6491], ["O", 0.5358, 0.7653, 0.9519], ["O", 0.4983, 0.3066, 0.8238], ["O", 0.3922, 0.9865, 0.6688], ["O", 0.6213, 0.1272, 0.4808], ["Ti", 0.0551, 0.3424, 0.7741], ["O", 0.8969, 0.9548, 0.6117], ["Ti", 0.5081, 0.4812, 0.824], ["O", 0.678, 0.0876, 0.9599], ["Ti", 0.1814, 0.4979, 0.6032], ["O", 0.4917, 0.0471, 0.9085], ["Ti", 0.2291, 0.8317, 0.7518], ["O", 0.4478, 0.969, 0.5017], ["O", 0.3927, 0.0676, 0.5817], ["O", 0.4544, 0.4411, 0.8887], ["Ti", 0.9273, 0.9236, 0.9221], ["O", 0.9007, 0.182, 0.6499], ["O", 0.0547, 0.914, 0.518], ["O", 0.1955, 0.5035, 0.8946], ["Hf", 0.6863, 0.5431, 0.6296], ["Ti", 0.1009, 0.3322, 0.88], ["O", 0.1398, 0.3145, 0.8219], ["Ti", 0.4813, 0.1006, 0.7062], ["O", 0.5588, 0.1852, 0.6662], ["Ti", 0.128, 0.0792, 0.9072], ["O", 0.7395, 0.068, 0.806], ["O", 0.7718, 0.8499, 0.7423], ["O", 0.1845, 0.8871, 0.8138], ["O", 0.6092, 0.9038, 0.5799], ["Ti", 0.6887, 0.7162, 0.7481], ["O", 0.8639, 0.3487, 0.9926], ["O", 0.1859, 0.4218, 0.6548], ["Ti", 0.7588, 0.5384, 0.8895], ["Ti", 0.0328, 0.846, 0.8337], ["O", 0.9301, 0.2179, 0.7975]]}, "structure_after_r2scan": {"lattice_angstrom": [[11.361, 0.0, 0.0], [0.0, 11.361, 0.0], [0.0, 0.0, 30.949]], "sites_fractional": [["Ge", 0.0444, 0.0004, 0.4627], ["Ge", 0.2301, 0.2318, 0.4599], ["Ge", 0.0087, 0.5154, 0.4531], ["Ge", 0.2293, 0.7137, 0.4625], ["Ge", 0.5176, 0.0321, 0.4537], ["Ge", 0.7351, 0.2305, 0.4656], ["Ge", 0.5263, 0.5136, 0.4499], ["Ge", 0.7216, 0.733, 0.4609], ["Ge", 0.1215, 0.3706, 0.4132], ["Ge", 0.3745, 0.1359, 0.4113], ["Ge", 0.1401, 0.8675, 0.4132], ["Ge", 0.3745, 0.6221, 0.413], ["Ge", 0.6389, 0.3659, 0.4125], ["Ge", 0.8815, 0.1145, 0.4224], ["Ge", 0.6215, 0.8767, 0.4143], ["Ge", 0.8731, 0.6359, 0.4134], ["Ge", 0.9948, 0.243, 0.3693], ["Ge", 0.2549, 0.0009, 0.3668], ["Ge", 0.0023, 0.7548, 0.3672], ["Ge", 0.2486, 0.4962, 0.3674], ["Ge", 0.503, 0.2552, 0.366], ["Ge", 0.7543, 0.0003, 0.3698], ["Ge", 0.4972, 0.7517, 0.3675], ["Ge", 0.7535, 0.5029, 0.3673], ["Ge", 0.125, 0.125, 0.3212], ["Ge", 0.375, 0.375, 0.3212], ["Ge", 0.125, 0.625, 0.3212], ["Ge", 0.375, 0.875, 0.3212], ["Ge", 0.625, 0.125, 0.3212], ["Ge", 0.875, 0.375, 0.3212], ["Ge", 0.625, 0.625, 0.3212], ["Ge", 0.875, 0.875, 0.3212], ["Ge", 0.0, 0.0, 0.2753], ["Ge", 0.25, 0.25, 0.2753], ["Ge", 0.0, 0.5, 0.2753], ["Ge", 0.25, 0.75, 0.2753], ["Ge", 0.5, 0.0, 0.2753], ["Ge", 0.75, 0.25, 0.2753], ["Ge", 0.5, 0.5, 0.2753], ["Ge", 0.75, 0.75, 0.2753], ["Ge", 0.125, 0.375, 0.2294], ["Ge", 0.375, 0.125, 0.2294], ["Ge", 0.125, 0.875, 0.2294], ["Ge", 0.375, 0.625, 0.2294], ["Ge", 0.625, 0.375, 0.2294], ["Ge", 0.875, 0.125, 0.2294], ["Ge", 0.625, 0.875, 0.2294], ["Ge", 0.875, 0.625, 0.2294], ["Ge", 0.0, 0.25, 0.1835], ["Ge", 0.25, 0.0, 0.1835], ["Ge", 0.0, 0.75, 0.1835], ["Ge", 0.25, 0.5, 0.1835], ["Ge", 0.5, 0.25, 0.1835], ["Ge", 0.75, 0.0, 0.1835], ["Ge", 0.5, 0.75, 0.1835], ["Ge", 0.75, 0.5, 0.1835], ["Ge", 0.125, 0.125, 0.1377], ["Ge", 0.375, 0.375, 0.1377], ["Ge", 0.125, 0.625, 0.1377], ["Ge", 0.375, 0.875, 0.1377], ["Ge", 0.625, 0.125, 0.1377], ["Ge", 0.875, 0.375, 0.1377], ["Ge", 0.625, 0.625, 0.1377], ["Ge", 0.875, 0.875, 0.1377], ["Ge", 0.002, 0.9949, 0.0892], ["Ge", 0.246, 0.2535, 0.0904], ["Ge", 0.9958, 0.5027, 0.0894], ["Ge", 0.2479, 0.7527, 0.0918], ["Ge", 0.5034, 0.9983, 0.0949], ["Ge", 0.7546, 0.2488, 0.0888], ["Ge", 0.506, 0.4996, 0.0901], ["Ge", 0.7517, 0.7479, 0.0896], ["Ge", 0.1222, 0.3812, 0.042], ["Ge", 0.3847, 0.1254, 0.0508], ["Ge", 0.1224, 0.8651, 0.0401], ["Ge", 0.377, 0.6324, 0.0477], ["Ge", 0.6392, 0.3825, 0.0406], ["Ge", 0.8867, 0.1252, 0.0418], ["Ge", 0.6248, 0.8815, 0.0473], ["Ge", 0.868, 0.6193, 0.0393], ["Ge", 0.9943, 0.2649, 0.9935], ["Ge", 0.2747, 0.9894, 0.0074], ["Ge", 0.019, 0.7127, 0.9928], ["Ge", 0.276, 0.4919, 0.0022], ["Ge", 0.4832, 0.2715, 0.0039], ["Ge", 0.7451, 0.0069, 0.0008], ["Ge", 0.4814, 0.7776, 0.0032], ["Ge", 0.7804, 0.4711, 0.9838], ["Ti", 0.3828, 0.3876, 0.5383], ["O", 0.6749, 0.5831, 0.6996], ["O", 0.1037, 0.5363, 0.7665], ["O", 0.0364, 0.9528, 0.8787], ["O", 0.6331, 0.7704, 0.8028], ["O", 0.3609, 0.9085, 0.7691], ["O", 0.3498, 0.5592, 0.708], ["Ti", 0.8719, 0.2132, 0.7031], ["O", 0.4226, 0.8699, 0.8449], ["Ti", 0.8818, 0.8209, 0.6178], ["O", 0.7304, 0.7845, 0.5156], ["O", 0.867, 0.0406, 0.7167], ["O", 0.0381, 0.1678, 0.8675], ["O", 0.5169, 0.7549, 0.7293], ["Ti", 0.5673, 0.3509, 0.9005], ["Ti", 0.2669, 0.5339, 0.7575], ["Hf", 0.6549, 0.2181, 0.792], ["O", 0.2866, 0.7905, 0.6992], ["O", 0.0939, 0.5915, 0.9676], ["O", 0.2193, 0.3649, 0.7392], ["Ti", 0.9085, 0.0951, 0.8382], ["O", 0.473, 0.2562, 0.9447], ["O", 0.0439, 0.4707, 0.5721], ["O", 0.5399, 0.4641, 0.6494], ["O", 0.2829, 0.2921, 0.5092], ["O", 0.7793, 0.4674, 0.5929], ["O", 0.3759, 0.8907, 0.9795], ["O", 0.4502, 0.7482, 0.6373], ["Ti", 0.7789, 0.4675, 0.7378], ["O", 0.1171, 0.9727, 0.5919], ["O", 0.8121, 0.0484, 0.8861], ["O", 0.3604, 0.3617, 0.0139], ["Hf", 0.438, 0.8577, 0.9117], ["O", 0.6848, 0.3842, 0.7694], ["Hf", 0.1917, 0.2823, 0.6782], ["O", 0.1971, 0.6791, 0.5999], ["O", 0.9845, 0.4148, 0.8934], ["O", 0.3424, 0.445, 0.7983], ["Hf", 0.949, 0.8902, 0.7284], ["Ti", 0.4317, 0.8369, 0.684], ["O", 0.4702, 0.369, 0.7254], ["O", 0.735, 0.7373, 0.6121], ["O", 0.0503, 0.6896, 0.85], ["O", 0.8456, 0.5602, 0.939], ["O", 0.9677, 0.228, 0.5625], ["O", 0.3389, 0.5234, 0.9518], ["O", 0.6281, 0.6131, 0.4723], ["O", 0.0144, 0.0033, 0.9536], ["O", 0.8253, 0.3737, 0.6957], ["Ti", 0.7006, 0.0162, 0.7351], ["Ti", 0.6514, 0.0694, 0.9046], ["O", 0.2442, 0.0908, 0.9629], ["O", 0.3112, 0.8737, 0.5842], ["O", 0.6468, 0.4435, 0.8551], ["Ti", 0.7043, 0.8003, 0.8563], ["O", 0.2819, 0.69, 0.7779], ["O", 0.4762, 0.786, 0.5385], ["O", 0.4373, 0.6212, 0.8441], ["O", 0.9405, 0.8089, 0.6722], ["O", 0.8596, 0.8243, 0.8652], ["Hf", 0.8885, 0.3814, 0.5504], ["O", 0.4943, 0.3175, 0.5715], ["Hf", 0.9911, 0.1055, 0.6039], ["O", 0.5334, 0.5725, 0.7721], ["O", 0.9164, 0.437, 0.7737], ["O", 0.1157, 0.6122, 0.4751], ["Ti", 0.631, 0.7806, 0.5614], ["O", 0.8029, 0.9021, 0.9638], ["Ti", 0.48, 0.3175, 0.6295], ["Ti", 0.5013, 0.5093, 0.7101], ["Hf", 0.0215, 0.5854, 0.9054], ["Hf", 0.1258, 0.8225, 0.5573], ["Hf", 0.9589, 0.605, 0.7981], ["O", 0.2527, 0.2496, 0.8962], ["O", 0.2613, 0.0166, 0.8871], ["O", 0.7658, 0.2936, 0.515], ["Hf", 0.3669, 0.266, 0.7706], ["O", 0.9791, 0.7539, 0.5803], ["O", 0.6616, 0.6731, 0.8865], ["O", 0.3161, 0.729, 0.9059], ["O", 0.9989, 0.7655, 0.7742], ["O", 0.716, 0.1813, 0.7286], ["O", 0.5605, 0.6234, 0.5797], ["Hf", 0.3747, 0.6902, 0.58], ["O", 0.6227, 0.9042, 0.8884], ["O", 0.9415, 0.9702, 0.8002], ["O", 0.1367, 0.1191, 0.4794], ["O", 0.2562, 0.7447, 0.5181], ["O", 0.317, 0.5066, 0.5737], ["O", 0.6654, 0.4338, 0.9372], ["O", 0.5625, 0.9711, 0.7039], ["Hf", 0.448, 0.748, 0.796], ["Ti", 0.4442, 0.9534, 0.5546], ["Ti", 0.2642, 0.0223, 0.6171], ["O", 0.983, 0.7617, 0.9378], ["O", 0.4575, 0.4662, 0.4981], ["O", 0.3288, 0.3146, 0.6384], ["Ti", 0.3291, 0.5719, 0.8964], ["O", 0.1156, 0.9369, 0.7265], ["O", 0.316, 0.1788, 0.7127], ["Ti", 0.3494, 0.1472, 0.9214], ["O", 0.3081, 0.1313, 0.8084], ["O", 0.8616, 0.5766, 0.8528], ["O", 0.6298, 0.2066, 0.8737], ["O", 0.9287, 0.4578, 0.4956], ["Ti", 0.3043, 0.9848, 0.8276], ["O", 0.0291, 0.2549, 0.7214], ["O", 0.8048, 0.6271, 0.7651], ["O", 0.5073, 0.155, 0.7547], ["O", 0.0622, 0.2304, 0.9434], ["O", 0.1498, 0.1431, 0.6391], ["O", 0.5331, 0.7537, 0.9508], ["O", 0.5038, 0.3065, 0.813], ["O", 0.367, 0.988, 0.6642], ["O", 0.6216, 0.1272, 0.4779], ["Ti", 0.0628, 0.366, 0.7658], ["O", 0.8749, 0.9723, 0.6033], ["Ti", 0.5021, 0.4771, 0.821], ["O", 0.6687, 0.0971, 0.962], ["Ti", 0.1605, 0.5168, 0.6031], ["O", 0.4744, 0.0421, 0.9112], ["Ti", 0.2241, 0.8409, 0.75], ["O", 0.4311, 0.993, 0.499], ["O", 0.364, 0.0871, 0.5819], ["O", 0.4402, 0.4313, 0.8829], ["Ti", 0.9129, 0.9048, 0.9214], ["O", 0.8973, 0.1865, 0.649], ["O", 0.0459, 0.908, 0.5087], ["O", 0.1815, 0.5083, 0.8859], ["Hf", 0.6736, 0.5672, 0.6239], ["Ti", 0.1052, 0.3258, 0.8787], ["O", 0.1104, 0.331, 0.8187], ["Ti", 0.4615, 0.1049, 0.6983], ["O", 0.5356, 0.1879, 0.6576], ["Ti", 0.107, 0.08, 0.9154], ["O", 0.6814, 0.0335, 0.7915], ["O", 0.7581, 0.8461, 0.7324], ["O", 0.1735, 0.8966, 0.8131], ["O", 0.5924, 0.9341, 0.576], ["Ti", 0.6763, 0.7163, 0.7446], ["O", 0.8659, 0.3428, 0.9784], ["O", 0.1384, 0.4367, 0.6535], ["Ti", 0.7446, 0.5404, 0.8898], ["Ti", 0.0247, 0.8512, 0.8319], ["O", 0.8507, 0.2041, 0.8052]]}, "definitions": "The barrier for holes is the channel's valence edge less the insulator's, and that for electrons is the insulator's conduction edge less the channel's. By our own rule, the glass's valence edge passes over one filled level for every 20 anions, which in oxides usually puts it 0.2 to 0.7 eV under the highest, and with nitrogen can put it further. Its conduction edge passes over up to as many empty levels that are spread over fewer than ten atoms.", "run_times": ["r²SCAN and HSE06 on the channel's crystal in our DFT code (8 atoms): 44 s on 16 vCPUs (Intel Xeon).", "melt, quench and vibrations of the glass with PET-MAD, 6 runs (102 atoms): 1,561 to 2,541 s each on 4 vCPUs (AMD EPYC).", "r²SCAN relaxation of the glass in our DFT code, 6 runs (102 atoms): 176 to 588 s each on 16 vCPUs (AMD EPYC).", "levels of the glass in our DFT code, once with HSE06 and twice with dielectric-dependent PBE0, 6 runs (102 atoms): 340 to 670 s each on 16 vCPUs (AMD EPYC).", "melt and quench of the insulator on the channel with PET-MAD, 10 runs (233 atoms): 431 to 1,116 s each on 16 vCPUs (AMD EPYC, Intel Xeon).", "r²SCAN relaxation of the stack in our DFT code, 10 runs (233 atoms): 306 to 516 s each on 16 vCPUs (AMD EPYC, Intel Xeon)."]}